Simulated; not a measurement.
{"material": "amorphous SiO₂/largely crystalline HfO₂ with an oxide layer of Ag", "family": "dipole layers between amorphous silica and largely crystalline hafnia", "design": {"dopant": "Ag", "codopant": null, "share": 50}, "added_cations_1e14_per_cm2": {"Ag": 7.26}, "method": "Learned potentials made this structure. NEP89 quenched the two films, and PET-MAD relaxed them, and then, with every mass set to 25 u, melted the middle of the stack at 5000 K, held it at 3200 K for 4.5 ps, cooled it to 1400 K in 9 ps and then to 100 K, and relaxed it. r²SCAN at 500 eV (PAW, Γ point, dipole correction) then relaxed it for up to 12 steps, towards 0.12 eV/Å. Atoms tagged 0 stayed where the potentials put them, and those tagged 2 moved as one body. The undoped stacks' and crystalline oxides' values were calculated beforehand in the DFT code, with the same PAW files. A threshold shift is the vacuum step of a blank, which is the same stack with a layer of HfO₂, less this stack's.", "check_against_measurements": "This method missed its check: for six elements, differences between mean shifts were 0.32 V off, where 0.25 was allowed and predicting no change gives 0.44. That supports a large change's direction, and not its size. The other quantities are unchecked. No measured shift was compared for Ag.", "limits": "There is no silicon channel, gate metal or fixed charge, and the layer was put at the interface by hand. The potentials have no explicit long-range electrostatics. PET-MAD's energies favour large dipoles more than r²SCAN's do, so it probably exaggerates differences between layers. The slab's free faces can set its gap. The melt's height is fixed by an assumed volume for each oxide, which the added thickness mostly repeats.", "note": "This is one small glass. Its step scatters from glass to glass by 0.6 to 1.2 V, depending on the layer, so only the mean of many is a prediction. A state's shares are as the DFT code divides it among the atoms, and another division would give other shares.", "zero_of_the_shifts": "The blank only adds HfO₂ to HfO₂, which should shift nothing, yet its vacuum step lies 0.26 ± 0.05 V from that of the stack with no layer, for an unknown cause. So the zero of these shifts is unsure by about that much, and those from the blank were mostly more negative than the measured ones.", "threshold_shift_of_all_cells_V": {"mean": -0.943, "standard_error": 0.082, "cells": 121, "mean_from_the_stack_with_no_layer": -0.669}, "r2SCAN": {"vacuum_step_hafnia_less_silica_eV": -1.3, "slab_gap_eV": 2.361, "highest_filled_state_shares": {"O": 0.35, "Si": 0.02, "Hf": 0.0, "Ag": 0.63}, "lowest_empty_state_shares": {"O": 0.42, "Si": 0.03, "Hf": 0.07, "Ag": 0.48}, "threshold_shift_V": -0.284, "largest_force_left_eV_per_angstrom": 0.047, "dopants": {"Ag": {"effective_coordination_number": 2.9, "oxygen_bond_angstrom": 2.269, "share_of_its_oxygens_on_Si": 0.56, "share_of_its_oxygens_on_Hf": 0.78}}, "Si_O_Si_bridges": 41, "oxygens_on_one_Si": 14, "O_O_bonds": 0}, "structure_from_the_learned_potentials": {"cell_angstrom": [10.5, 10.5, 28.0], "elements": "O O Si O O O O Si O O O Si O O O Si O Si Si O O O O O O O Si O Si Si O O O Si O O Si O Si O Si O O O O Si O O Si O Si O O O O Si O O Si O O Si Si O O Si Si O Si Si O O O Hf O Hf O Hf Hf Hf Hf Hf O O O O O Hf O O O O O O O Hf O Hf O Hf O Hf O O Hf O Hf O Hf O O O Hf O O O O Hf O O O O O Hf O Hf Hf O O O Hf O Hf O O O O Hf O Hf O O O O Ag Ag Ag Ag Ag O O O O Ag Ag Ag", "tags": "011101100111100111110100110110010101000001100110000011000111101100001101111222121222221211121211222122211122121111222122121211211211111122222121111111111111", "positions_angstrom": [[8.967, 6.445, 8.113], [1.687, 9.092, 11.886], [1.047, 3.328, 11.851], [5.038, 6.874, 9.569], [9.405, 0.626, 7.999], [6.938, 8.628, 15.359], [9.183, 5.034, 10.256], [9.169, 3.607, 6.244], [5.308, 5.463, 5.286], [3.36, 3.171, 15.406], [6.243, 0.532, 14.202], [5.856, 9.882, 15.294], [9.989, 7.144, 11.798], [7.286, 8.563, 7.877], [1.901, 3.538, 7.526], [2.104, 10.054, 10.707], [8.905, 0.354, 10.653], [2.036, 4.32, 8.959], [9.838, 10.394, 9.391], [2.816, 9.293, 9.477], [4.008, 9.13, 7.366], [3.618, 4.74, 9.129], [6.119, 5.39, 7.718], [0.86, 5.498, 8.787], [5.468, 9.345, 10.5], [9.875, 10.225, 13.129], [3.455, 10.267, 8.362], [5.922, 3.063, 13.316], [5.948, 7.781, 10.56], [6.698, 5.622, 6.166], [3.082, 10.198, 5.204], [0.82, 0.246, 9.967], [2.336, 0.606, 7.538], [9.377, 0.933, 12.102], [7.866, 4.524, 5.819], [0.057, 2.037, 11.936], [9.377, 0.523, 6.372], [7.292, 7.122, 5.811], [1.704, 3.716, 5.924], [3.676, 7.601, 5.07], [1.979, 0.696, 5.943], [3.349, 0.523, 11.195], [5.722, 7.216, 12.061], [3.804, 6.419, 7.25], [4.608, 0.813, 8.884], [2.006, 3.69, 14.663], [5.844, 1.19, 11.506], [8.884, 2.026, 5.92], [8.414, 7.812, 8.788], [9.402, 3.874, 7.829], [4.685, 5.792, 8.441], [0.396, 0.261, 5.795], [1.675, 3.472, 10.331], [2.101, 3.178, 13.092], [2.661, 4.949, 5.361], [9.754, 5.168, 8.734], [0.123, 4.007, 5.562], [8.302, 5.372, 12.838], [6.479, 1.61, 12.966], [1.952, 5.321, 14.699], [7.527, 7.586, 10.153], [7.172, 8.71, 6.243], [9.496, 5.587, 11.775], [8.105, 1.64, 12.793], [8.358, 9.813, 5.874], [4.127, 9.036, 5.749], [3.829, 6.07, 5.667], [2.122, 2.226, 5.367], [1.348, 6.747, 15.145], [4.864, 0.361, 10.529], [5.762, 9.239, 5.577], [9.658, 8.8, 9.115], [9.169, 9.846, 17.232], [7.286, 3.204, 17.704], [2.003, 4.449, 17.414], [3.794, 9.45, 21.395], [0.292, 5.569, 22.875], [2.041, 1.614, 22.498], [0.292, 8.371, 13.081], [7.289, 4.206, 21.405], [5.413, 5.836, 18.833], [2.042, 6.866, 22.503], [9.032, 5.616, 20.923], [7.294, 8.014, 22.93], [9.03, 0.365, 20.912], [0.292, 8.012, 22.925], [3.857, 9.798, 19.222], [0.292, 4.203, 21.4], [7.307, 9.697, 19.18], [1.742, 9.786, 17.176], [5.555, 2.172, 17.292], [5.545, 8.336, 21.114], [1.504, 7.014, 16.752], [2.041, 5.615, 20.919], [0.346, 7.014, 19.066], [0.267, 8.511, 17.652], [7.289, 2.761, 22.927], [7.291, 9.452, 21.395], [9.038, 3.09, 21.111], [9.032, 5.882, 18.742], [9.041, 8.336, 21.111], [0.291, 9.451, 21.396], [7.286, 0.319, 22.869], [3.804, 4.444, 19.257], [7.514, 8.628, 17.4], [9.092, 7.33, 17.265], [9.037, 1.615, 22.497], [5.54, 3.089, 21.113], [2.093, 0.501, 18.78], [5.543, 5.618, 20.921], [3.791, 1.763, 19.013], [2.02, 7.9, 14.193], [0.304, 3.164, 17.533], [0.27, 4.684, 12.236], [3.793, 0.316, 22.868], [2.043, 3.086, 21.108], [0.292, 2.759, 22.92], [9.051, 0.672, 18.816], [5.539, 0.366, 20.909], [3.792, 8.01, 22.925], [8.96, 4.57, 17.183], [2.042, 8.336, 21.111], [7.315, 4.512, 19.263], [5.543, 6.865, 22.508], [4.329, 9.452, 15.07], [3.709, 3.171, 17.527], [5.54, 1.612, 22.498], [2.027, 1.94, 17.297], [5.581, 4.678, 17.199], [0.284, 0.318, 22.868], [5.486, 0.615, 18.782], [0.155, 4.478, 19.196], [2.031, 5.874, 18.768], [0.266, 9.708, 19.306], [7.013, 7.019, 18.561], [6.042, 10.177, 16.944], [7.288, 5.569, 22.885], [9.04, 6.866, 22.507], [3.788, 2.758, 22.927], [3.792, 4.202, 21.402], [2.039, 0.363, 20.915], [8.967, 2.066, 17.211], [3.792, 5.568, 22.877], [0.28, 1.729, 19.012], [8.8, 4.941, 14.989], [5.81, 5.055, 12.444], [4.012, 7.85, 13.233], [2.893, 0.661, 15.42], [5.782, 4.056, 15.157], [7.286, 1.764, 19.118], [10.31, 7.085, 14.673], [3.765, 6.914, 18.55], [0.604, 3.162, 15.375], [3.833, 8.386, 16.95], [7.443, 7.136, 13.873], [10.192, 1.129, 14.988]]}, "structure_after_r2SCAN": {"cell_angstrom": [10.5, 10.5, 28.0], "elements": "O O Si O O O O Si O O O Si O O O Si O Si Si O O O O O O O Si O Si Si O O O Si O O Si O Si O Si O O O O Si O O Si O Si O O O O Si O O Si O O Si Si O O Si Si O Si Si O O O Hf O Hf O Hf Hf Hf Hf Hf O O O O O Hf O O O O O O O Hf O Hf O Hf O Hf O O Hf O Hf O Hf O O O Hf O O O O Hf O O O O O Hf O Hf Hf O O O Hf O Hf O O O O Hf O Hf O O O O Ag Ag Ag Ag Ag O O O O Ag Ag Ag", "tags": "011101100111100111110100110110010101000001100110000011000111101100001101111222121222221211121211222122211122121111222122121211211211111122222121111111111111", "positions_angstrom": [[8.967, 6.445, 8.113], [1.624, 9.122, 11.822], [1.011, 3.326, 11.764], [5.028, 6.897, 9.546], [9.405, 0.626, 7.999], [6.822, 8.721, 15.113], [9.138, 4.985, 10.216], [9.169, 3.607, 6.244], [5.308, 5.463, 5.286], [3.322, 3.27, 15.211], [6.193, 0.658, 14.037], [5.748, 9.982, 15.058], [9.955, 7.126, 11.686], [7.286, 8.563, 7.877], [1.901, 3.538, 7.526], [2.093, 10.088, 10.676], [8.884, 0.357, 10.612], [2.035, 4.329, 8.941], [9.839, 10.393, 9.375], [2.813, 9.297, 9.472], [4.008, 9.13, 7.366], [3.619, 4.741, 9.128], [6.119, 5.39, 7.718], [0.86, 5.498, 8.787], [5.479, 9.375, 10.474], [9.784, 10.248, 13.07], [3.455, 10.267, 8.362], [5.875, 3.167, 13.128], [5.937, 7.813, 10.526], [6.698, 5.622, 6.166], [3.082, 10.198, 5.204], [0.821, 0.279, 9.919], [2.336, 0.606, 7.538], [9.335, 0.971, 12.048], [7.866, 4.524, 5.819], [0.056, 2.02, 11.884], [9.377, 0.523, 6.372], [7.292, 7.122, 5.811], [1.704, 3.716, 5.924], [3.676, 7.601, 5.07], [1.979, 0.696, 5.943], [3.35, 0.528, 11.184], [5.676, 7.27, 12.024], [3.804, 6.419, 7.25], [4.608, 0.813, 8.884], [1.958, 3.764, 14.48], [5.865, 1.267, 11.375], [8.884, 2.026, 5.92], [8.414, 7.812, 8.788], [9.402, 3.874, 7.829], [4.685, 5.792, 8.441], [0.396, 0.261, 5.795], [1.642, 3.446, 10.262], [2.12, 3.204, 12.943], [2.661, 4.949, 5.361], [9.754, 5.168, 8.734], [0.123, 4.007, 5.562], [8.218, 5.369, 12.71], [6.466, 1.727, 12.821], [1.916, 5.395, 14.491], [7.517, 7.592, 10.146], [7.172, 8.71, 6.243], [9.456, 5.575, 11.708], [8.091, 1.756, 12.698], [8.358, 9.813, 5.874], [4.127, 9.036, 5.749], [3.829, 6.07, 5.667], [2.122, 2.226, 5.367], [1.278, 6.79, 14.964], [4.861, 0.382, 10.499], [5.762, 9.239, 5.577], [9.665, 8.796, 9.109], [9.072, 9.951, 16.935], [7.189, 3.315, 17.433], [1.908, 4.545, 17.163], [3.687, 9.584, 21.104], [0.186, 5.702, 22.584], [1.934, 1.747, 22.207], [0.193, 8.408, 12.952], [7.182, 4.34, 21.114], [5.306, 5.975, 18.551], [1.935, 6.999, 22.212], [8.925, 5.75, 20.632], [7.187, 8.147, 22.639], [8.923, 0.499, 20.621], [0.185, 8.145, 22.635], [3.754, 9.913, 18.924], [0.185, 4.336, 21.109], [7.225, 9.821, 18.897], [1.633, 9.874, 16.878], [5.458, 2.283, 17.03], [5.438, 8.469, 20.823], [1.419, 7.07, 16.563], [1.934, 5.749, 20.629], [0.237, 7.142, 18.821], [0.159, 8.609, 17.386], [7.182, 2.894, 22.636], [7.184, 9.585, 21.104], [8.931, 3.223, 20.82], [8.928, 6.003, 18.476], [8.934, 8.469, 20.82], [0.184, 9.584, 21.106], [7.179, 0.452, 22.578], [3.707, 4.58, 18.987], [7.411, 8.734, 17.132], [8.989, 7.438, 17.011], [8.93, 1.749, 22.206], [5.433, 3.223, 20.823], [1.998, 0.596, 18.485], [5.436, 5.751, 20.63], [3.688, 1.878, 18.759], [1.938, 7.971, 14.059], [0.218, 3.274, 17.281], [0.22, 4.666, 12.178], [3.686, 0.45, 22.577], [1.936, 3.22, 20.817], [0.185, 2.893, 22.63], [8.947, 0.785, 18.524], [5.432, 0.5, 20.619], [3.685, 8.144, 22.634], [8.886, 4.665, 16.945], [1.935, 8.47, 20.82], [7.208, 4.637, 18.98], [5.436, 6.998, 22.217], [4.226, 9.582, 14.785], [3.625, 3.287, 17.293], [5.433, 1.745, 22.207], [1.945, 2.034, 17.031], [5.467, 4.797, 16.941], [0.177, 0.452, 22.577], [5.381, 0.739, 18.502], [0.065, 4.606, 18.924], [1.923, 5.992, 18.494], [0.156, 9.829, 19.014], [6.912, 7.143, 18.295], [5.931, 10.28, 16.695], [7.182, 5.703, 22.594], [8.934, 7.0, 22.216], [3.682, 2.892, 22.636], [3.685, 4.336, 21.111], [1.932, 0.497, 20.624], [8.867, 2.169, 16.928], [3.685, 5.702, 22.586], [0.178, 1.841, 18.734], [8.727, 4.912, 14.783], [5.718, 5.108, 12.223], [3.878, 7.81, 13.075], [2.814, 0.804, 15.111], [5.725, 4.223, 14.909], [7.19, 1.886, 18.84], [10.234, 7.115, 14.519], [3.66, 7.043, 18.271], [0.537, 3.244, 15.142], [3.715, 8.455, 16.617], [7.356, 7.124, 13.768], [10.195, 1.078, 14.982]]}, "run_times": ["melt and quench of 2 cells with the learned potential PET-MAD, 64 runs (156 atoms): 2,082 to 5,046 s each on 4 vCPUs (AMD EPYC, Intel Xeon).", "r²SCAN relaxation, 124 runs (156 atoms): 103 to 966 s each on 16 vCPUs (AMD EPYC, Intel Xeon).", "HSE06 single point, 4 runs (156 atoms): 426 to 676 s each on 16 vCPUs (AMD EPYC, Intel Xeon)."]}